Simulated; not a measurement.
{"formula": "Ba2ZnO3", "space_group": "C2/c", "property": "point defect", "of": {"defect": "O vacancy", "site": ["O", "4e", 0, 0.003, 0.25]}, "method": {"name": "DD-RSH-CAM supercell at one k-point, with the atoms held where r²SCAN left them after a search in PBEsol, and corrected for its size", "program": "VASP 6.6.1, with our DFT code for the band gap and the permittivities, and pydefect 0.10.1 for the correction", "known_error": "Seven anion vacancies' levels were 0.2 eV from measured ones on average."}, "notes": ["In our tests on nine oxides of Zn, Cd or main-group metals, DD-RSH-CAM's gap was always wider than the measured one, by 0.7 eV on average. So this gap may be too wide, and levels may lie nearer one edge or both than is given.", "The remaining notes are on the crystal's structure and ground state.", "The gap in r²SCAN is typically 20 to 30% too narrow, by our tests."], "caution": "Some of these results are doubtful; see the notes after them.", "structure": {"cell": {"a": 5.849, "b": 11.374, "c": 12.585, "beta": 93.29}, "sites": [["Ba", "8f", 0.2336, 0.2051, 0.3474], ["Ba", "8f", 0.2409, 0.1037, 0.925], ["Zn", "8f", 0.2294, 0.4983, 0.8362], ["O", "4e", 0, 0.003, 0.25], ["O", "4e", 0, 0.4063, 0.25], ["O", "8f", 0.1818, 0.3297, 0.8669], ["O", "8f", 0.2271, 0.0985, 0.5352]], "relaxed_in": "r²SCAN", "starting_structure": "a measured one from the Crystallography Open Database"}, "values": {"host_band_gap_eV": 5.8, "stable_charges": [2, 1, 0], "further_charges_may_be_stable": true, "transition_levels": [{"charges": "+2/+1", "above_valence_band_eV": 3.1, "below_conduction_band_eV": 2.69}, {"charges": "+1/0", "above_valence_band_eV": 3.43, "below_conduction_band_eV": 2.36}]}, "ground_state": {"method": "r²SCAN", "program": "our DFT code", "energy_above_hull_meV_per_atom": 0, "magnetic_order": "none"}, "notes_on_the_results": {"notes": ["Charges from +2 to 0 were calculated, in a supercell of 72 atoms whose images lie 10.5 Å apart. There, at one mean-value k-point, away from Γ, VASP relaxed nine defect structures with PBEsol, and then, with r²SCAN, the best at each charge that the defect held. A relaxation stops, often at its first step in the second functional, once it is predicted to gain under 4 meV more in the first or 8 meV in the second, and that gain is counted. One that runs out of steps may have up to 50 meV left. The size correction (after Kumagai and Oba) uses a static permittivity of 17 to 22 by axis. Of three sites it is on the one that is lowest at a charge of +2, by 0.02 and 0.21 eV in PBEsol. Its other charges were started only there, and on another site its levels may differ. Of the four sites that O has, only three were calculated.", "VASP then ran DD-RSH-CAM on three of the defect's structures and on the perfect cell, with the atoms held. Those are the states that were stable in r²SCAN or might become so, and the hybrid hasn't tested any other charge. The valence-band top is the perfect cell's highest level, moved by r²SCAN's step from its k-point to the true top, and the gap of 5.8 eV is DD-RSH-CAM's by our DFT code. DD-RSH-CAM's share of exact exchange falls from 100% at short range to 25% at long range, which is the inverse of the crystal's electronic permittivity, and is half way between at 0.4 Å.", "As the Fermi level rises through the gap, the defect's charge goes from +2 to +1, then 0. (+2/+1) lies 3.10 eV above the valence-band top and 2.69 eV below the conduction-band bottom. (+1/0) lies 3.43 eV above the valence-band top and 2.36 eV below the conduction-band bottom. No negative state was found to be stable in the gap.", "Counting from the valence-band top, the study from r²SCAN's energies, in HSE06's gap of 4.4 eV, has (+2/+1) at 2.19 eV; (+1/0) at 2.38 eV. That puts (+2/+1) 2.22 eV and (+1/0) 2.03 eV below HSE06's conduction-band bottom.", "At a charge of +2, its 2 nearest Zn (at first 1.97 Å away) move about 0.2 Å outwards. At a charge of +1, with one unpaired electron and 75% of the atoms' spin on two Zn and six O, its 2 nearest Zn (at first 1.97 Å away) move about 0.05 Å inwards. At a charge of 0, its 2 nearest Zn (at first 1.97 Å away) move about 0.45 Å inwards.", "No run was made at a negative charge, since the search stops where PBEsol shows no level of the defect's own for more electrons, so such a state isn't ruled out."]}, "run_times": {"this_property": ["Our DFT code, r²SCAN DFPT permittivity and Born charges with their ground state (24 atoms, 24 k-points, further k-points of its own for the field's response): 25 s on 16 vCPUs (AMD EPYC).", "Our DFT code, RPA@r²SCAN dielectric matrix at one q-point with its ground state (24 atoms, 3 k-points, 1,744 empty bands, 150 eV screening cutoff): 49 s on 16 vCPUs (AMD EPYC).", "Our DFT code, DD-RSH-CAM single point (24 atoms, 20 k-points): 2.1 min on 16 vCPUs (AMD EPYC).", "Our DFT code, DD-RSH-CAM's screened stand-in single point with band energies (24 atoms, 20 k-points, bands at 1 k-point): 2.2 min on 16 vCPUs (AMD EPYC).", "Our DFT code, r²SCAN single point (24 atoms, 24 k-points): 13 s on 4 vCPUs (AMD EPYC).", "Our DFT code, HSE06 single point with band energies (24 atoms, 20 k-points, bands at 1 k-point): 2.6 min on 16 vCPUs (AMD EPYC).", "Our DFT code, r²SCAN single point with band energies (24 atoms, 50 k-points, bands at 4 k-points): 10 s on 16 vCPUs (AMD EPYC).", "Our DFT code, r²SCAN DFPT Γ-point phonons, permittivity and Born charges with their ground state (24 atoms, 24 k-points, further k-points of its own for the field's response): 72 s on 16 vCPUs (AMD EPYC).", "pydefect, finite-size charge corrections, 10 runs: 2 to 3 s each on 4 vCPUs, summing to 25 s.", "Its runs, timed or not, include those on the perfect crystal, and the semilocal search for the defect's structures."]}}